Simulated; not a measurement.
{"formula": "GaTe", "space_group": "C2/m", "property": "relaxed structure and ground state", "method": {"name": "AM05", "program": "VASP 6.6.1", "in_general": "The crystal is relaxed with density functional theory in VASP, a plane-wave PAW code, using AM05, a GGA functional, with spin. DFT starts from a learned potential's guess (PET-MAD or PET-OMat) where that lies near the starting structure, and from the starting structure too where the guess goes far. A few collinear magnetic orders are tried wherever a moment survives, and the relaxation keeps the starting symmetry unless such an order lowers it. All this is at 0 K, for perfectly ordered crystals, without zero-point energy, spin–orbit coupling, a Hubbard U or long-range dispersion forces. VASP gives the energies, forces and stresses, and our own optimiser moves the atoms and the cell, with the stress corrected for the finite cutoff.", "caveats": ["Spin–orbit coupling, which is left out, may narrow this gap. In our tests on 257 tellurides, pooled over methods from PBE and r²SCAN to hybrids and G₀W₀, it took 0.2 eV off the gap in the median, and up to 0.6."]}, "caution": "Some of these results are doubtful; see the notes after them.", "values": {"volume_Å3_per_atom": 42.81, "density_g_per_cm3": 3.83, "formation_energy_eV_per_atom": -0.343, "band_gap_eV": 1.53, "least_direct_gap_eV": 1.53, "magnetic_order": "none"}, "structure": {"cell": {"a": 22.877, "b": 4.078, "c": 13.137, "beta": 123.04}, "sites": [["Ga", "4i", 0.0596, 0, 0.0891], ["Ga", "4i", 0.2743, 0, 0.6751], ["Ga", "4i", 0.351, 0, 0.6011], ["Te", "4i", 0.0601, 0, 0.2941], ["Te", "4i", 0.3119, 0, 0.3704], ["Te", "4i", 0.3654, 0, 0.9137]], "relaxed_in": "AM05", "starting_structure": "a measured one from the Crystallography Open Database", "before_relaxation": {"space_group": "C2/m", "cell": {"a": 17.404, "b": 4.077, "c": 10.458, "beta": 104.44}, "sites": [["Ga", "4i", 0.0632, 0, 0.0827], ["Ga", "4i", 0.2589, 0, 0.6994], ["Ga", "4i", 0.3626, 0, 0.5809], ["Te", "4i", 0.0403, 0, 0.3274], ["Te", "4i", 0.3417, 0, 0.3223], ["Te", "4i", 0.3434, 0, 0.9487]]}}, "measured": ["The calculation began from the structure of COD 2107252 (Julien-Pouzol et al., Acta Crystallographica B 35, 2848, 1979)."], "notes_on_the_results": {"notes": ["Relaxed GaTe: space group C2/m, 12 atoms in the primitive cell, 42.81 Å³ per atom, 3.83 g/cm³", "Neighbours: Ga1 has 1 Ga at 2.44 Å and 3 Te (2 at 2.68 and 1 at 2.69 Å) [GaTe₃, with angles of 99 and 111°]. Ga2 has 1 Ga at 2.43 Å and 3 Te (1 at 2.65 and 2 at 2.67 Å) [GaTe₃, with angles of 100 and 106°]. Ga3 has 1 Ga at 2.43 Å and 3 Te (1 at 2.65 and 2 at 2.67 Å) [GaTe₃, with angles of 100 and 106°]. Te1 has 3 Ga (2 at 2.67 and 1 at 2.69 Å). Te2 has 3 Ga (1 at 2.65 and 2 at 2.67 Å). Te3 has 3 Ga (1 at 2.65 and 2 at 2.68 Å).", "The strongest bonds, judged by their lengths, form layers, and the shortest contact between those is Te–Te at 6.60 Å.", "DFT ends in this structure from a learned potential's guess. From the starting structure it ends in a similar one, which isn't clearly lower.", "Formation energy: −0.343 eV per atom, from α-Ga (space group Cmce) and trigonal Te (space group P3_121).", "Magnetism: no moments survive from a start with parallel spins.", "Band gap (AM05): 1.53 eV, direct, at the zone-boundary point k = (1, 0, 0). Spin–orbit coupling, which is left out, may narrow this gap. In our tests on 257 tellurides, pooled over methods from PBE and r²SCAN to hybrids and G₀W₀, it took 0.2 eV off the gap in the median, and up to 0.6. Here k is in the reciprocal axes of the conventional cell."], "on_the_method": {"caveats": ["Its layers, chains or molecules are all but unbound in this functional, so its volume probably depends on where the relaxation stopped."]}}, "run_times": {"this_calculation": ["VASP, AM05 single point, 2 runs (12 atoms, 15 k-points, spin-polarised, light settings): 46 to 50 s each on 16 vCPUs (AMD EPYC).", "The learned potential PET-OMat, finite-difference Hessian to precondition DFT's relaxation, 12 runs (12 atoms): 9 to 13 s each on 4 vCPUs, summing to 2.2 min.", "VASP, AM05 relaxation, 12 runs (12 atoms): from 4.0 min (12 k-points, 3 steps) to 34 min (12 k-points, 11 steps) on 16 vCPUs, summing to 2.7 h.", "VASP, AM05 relaxation, with its SCF unconverged (12 atoms, 12 k-points): 36 min on 16 vCPUs (Intel Xeon).", "VASP, check of an input that wasn't run, unfinished: 2 s on 16 vCPUs (AMD EPYC).", "VASP, AM05 single point with band energies (12 atoms, 24 k-points, bands at 75 k-points): 2.0 min on 16 vCPUs (Intel Xeon).", "Together these used 54 vCPU-hours."]}}